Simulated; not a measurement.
{"formula": "YAgSe2", "space_group": "P2_12_12_1", "property": "surface energy and band edges", "of": {"face": "(0 1 1)", "termination": "Ag, with Se at 0.20 Å beneath it as cut"}, "method": {"name": "r²SCAN on a slab, with HSE06 for the band edges that are marked so", "program": "dft", "known_error": "In our tests on ten faces, ionisation energies were on average 0.4 eV off in HSE06 and 0.8 in r²SCAN, and up to 1.1 and 1.7 too low (MgO), and seven faces' affinities 0.3 and 0.4 eV off on average, and up to 0.9 and 1.2; the surface energy is untested."}, "notes": ["The band edges are the crystal's own, and leave out the face's states in the gap.", "The cut breaks 9.2 Ag–Se (2.71 to 2.74 Å) and 3.1 Y–Se (2.86 Å) bonds per nm², for the two new faces together.", "The slab is bare and stoichiometric. A learned potential (PET-OMat) chose its cut and starting positions, from which r²SCAN relaxed it, with its middle held. A reconstruction may have been missed.", "The remaining notes are on the crystal's structure and ground state.", "A real form can lie above another if it is made at high pressure or temperature. DFT can also misrank two forms, as r²SCAN puts rutile above anatase, and hcp Co above bcc.", "r²SCAN puts Cu's and Ag's filled d levels too high, so such a compound's gap is typically 0.6 to 1.1 eV too narrow, and can close."], "caution": "Some of these results are doubtful; see the notes after them.", "values": {"surface_energy_J_per_m2": 0.51, "ionisation_energy_eV": 5.48, "electron_affinity_eV": 3.9, "ionisation_energy_hse06_eV": 5.77, "electron_affinity_hse06_eV": 3.71, "gap_at_face_eV": 1.39, "empty_surface_states_below_conduction_bottom_eV": 0.18, "tensile_surface_stress_averaged_over_directions_N_per_m": -0.3, "outer_atoms_move_out_from_slab_middle_A": {"Ag": -1.08}}, "structure": {"cell": {"a": 4.243, "b": 6.821, "c": 13.787}, "sites": [["Ag", "4a", 0.005, 0.2051, 0.3743], ["Y", "4a", 0.2302, 0.7055, 0.3725], ["Se", "4a", 0.2305, 0.5905, 0.7262], ["Se", "4a", 0.2349, 0.991, 0.5258]], "relaxed_in": "r²SCAN", "starting_structure": "a calculated one from the Materials Project", "slab": {"atoms": 48, "thickness_A": 18.3, "surface_cell": {"a": 4.24, "b": 15.38, "gamma": 90.0}}}, "ground_state": {"method": "r²SCAN", "program": "dft", "energy_above_hull_meV_per_atom": 10, "magnetic_order": "none"}, "notes_on_the_results": {"notes": ["Relaxing forms new Ag–Se bonds of 2.59 Å in place of severed ones.", "It moves Ag atoms by up to 1.5 Å, so the values are of a face that has rearranged, and may no longer end as it was cut.", "The remaining notes are on the crystal's structure and ground state.", "The crystal lies 10 meV per atom above another structure of this formula, one built by analogy with a form of YAgTe₂, in space group P-42_1m."]}, "run_times": {"this_property": ["The learned potential PET-OMat, first guess at the structure, which DFT may not use (16 atoms): 10 s on 4 vCPUs (AMD EPYC).", "The learned potential PET-OMat, screening and relaxations of candidate slabs, 3 runs (at most 128 atoms): from 91 s (1 face) to 10 min (13 faces) on 16 vCPUs (AMD EPYC), summing to 15 min.", "r²SCAN relaxation in a fixed cell, 8 runs (cell with vacuum): from 11 s (16 atoms, 12 k-points, 6 steps) to 54 s (48 atoms, 8 k-points, 7 steps) on 16 vCPUs (AMD EPYC), summing to 4.1 min.", "r²SCAN single point, 9 runs: from 17 s (16 atoms, 6 k-points, cell with vacuum) to 34 s (32 atoms, 3 k-points, cell with vacuum) on 4 vCPUs, summing to 3.6 min.", "r²SCAN single point, 6 runs (cell with vacuum): from 14 s (32 atoms, 15 k-points) to 34 s (48 atoms, 10 k-points) on 16 vCPUs (AMD EPYC), summing to 2.3 min.", "r²SCAN single point with band energies, 4 runs (cell with vacuum): from 38 s (32 atoms, 15 k-points, bands at 26 k-points) to 94 s (48 atoms, 10 k-points, bands at 21 k-points) on 16 vCPUs (AMD EPYC), summing to 4.2 min.", "r²SCAN single point with band energies, 2 runs (16 atoms, bands at 1 k-point): 17 s (24 k-points) and 18 s (30 k-points) on 4 vCPUs (Intel Xeon).", "HSE06 single point with band energies (16 atoms, 24 k-points, bands at 2 k-points): 53 s on 16 vCPUs (AMD EPYC).", "HSE06 single point, 4 runs (cell with vacuum): from 26 s (16 atoms, 6 k-points) to 67 s (32 atoms, 3 k-points) on 16 vCPUs (AMD EPYC), summing to 2.9 min.", "Together these used 8.0 vCPU-hours.", "These runs were for 4 cuts of its faces together."]}}